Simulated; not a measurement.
{"formula": "Bi2Cr3O8", "space_group": "P6_3mc", "property": "orbital make-up of the electronic states", "method": {"name": "r²SCAN+U (U = 1 eV on Cr), with Löwdin's projections of the states", "program": "our DFT code", "known_error": "In our tests on eleven compounds of Cr to Ni, VASP's U, which acts on other orbitals than our DFT code's, gave the d states 1 to 9 points more of the valence edge, in one made the lowest empty state another band's, and moved the d states' centre up by up to 0.4 eV and the anion's p down by up to 0.6 in the five where those were compared, while another choice of orbitals often changes a share by 10 to 60% of itself."}, "notes": ["Our DFT code projects the states on free atoms' orbitals, made orthogonal by Löwdin's method, and our own script averages over energy, so counts and shares are approximate.", "A shell's centre is the mean energy of the middle 80% of its filled states, over all its element's atoms, and its marks are the means around their 10% and 90% points. Its count includes its share of the bonds, so a formally empty shell has one too.", "What a shell has below the lowest energy that is counted, as in the 2s bands of N, O and F, is left out, so its count can be short.", "Energies are from the Fermi level, and states are counted down to −12 eV, or −17 for Bi 6s. A shell may have gaps between its marks, so its centre is a mean and needn't be a level. Weight in a distant band can pull a mark far out, and the centre too.", "The U lowers the filled states of the shell that it acts on and raises the empty ones, so these figures depend on its size.", "Densities of states are of both spins, and are converged to about 5%, except beside narrow peaks and in dips. Those at the Fermi level are averaged over about 0.1 eV, so beside a steep edge they take in its tail.", "The rest of the states lies in shells that aren't named, such as most elements' outer s, or in no orbital, as between the atoms. Most metals' empty p shells aren't projected on, so their neighbours' counts and shares take in part of that weight.", "These states are calculated without spin–orbit coupling, which would split Bi 6p.", "The remaining notes are on the crystal's structure and ground state.", "r²SCAN+U can choose the wrong magnetic order, or give one to a crystal that really has none."], "caution": "The crystal's structure or ground state is in some doubt; see the notes after the results.", "structure": {"cell": {"a": 5.926, "c": 11.768}, "sites": [["Bi", "2b", "1/3", "2/3", 0], ["Bi", "2b", "1/3", "2/3", 0.3594], ["Cr", "6c", 0.1656, 0.8344, 0.678], ["O", "2a", 0, 0, 0.0985], ["O", "2b", "1/3", "2/3", 0.7571], ["O", "6c", 0.1579, 0.8421, 0.2672], ["O", "6c", 0.4887, 0.5113, 0.5858]], "relaxed_in": "r²SCAN+U (U = 1 eV on Cr)", "starting_structure": "a calculated one from the Alexandria database"}, "values": {"filled_shells": {"Bi 6s": {"electrons_per_atom": 1.6, "centre_eV": -9.04, "lower_mark_eV": -10.5, "upper_mark_eV": -2.2}, "Bi 6p": {"electrons_per_atom": 1.4, "centre_eV": -4.29, "lower_mark_eV": -6.0, "upper_mark_eV": -1.7}, "Cr 3d": {"electrons_per_atom": 4.0, "centre_eV": -2.69, "lower_mark_eV": -5.5, "upper_mark_eV": -0.5}, "O 2p": {"electrons_per_atom": 5.0, "centre_eV": -3.59, "lower_mark_eV": -5.7, "upper_mark_eV": -1.4}}, "states_at_the_fermi_level_per_eV_per_atom": 0.21, "mean_states_per_eV_per_atom_in_ranges_from_the_fermi_level": {"−1.5 to 0 eV": 0.46, "−0.3 to 0 eV": 0.32, "0 to 0.3 eV": 0.25, "0 to 1.5 eV": 0.051}, "shares_at_the_fermi_level_percent": {"Cr 3d": 53, "O 2p": 41, "Bi 6p": 1, "Bi 6s": 1, "the rest": 4}, "states_at_the_fermi_level_per_eV_per_atom_of_its_element": {"Bi 6s": 0.013, "Bi 6p": 0.014, "Cr 3d": 0.47, "O 2p": 0.14}}, "ground_state": {"method": "r²SCAN+U", "program": "our DFT code", "energy_above_hull_meV_per_atom": 91, "magnetic_order": "ferromagnetic", "kind_of_order_is_decided_in_this_method": false}, "notes_on_the_results": {"notes": ["Within 1.5 eV of the Fermi level the density of states, per eV and atom and averaged over about 0.1 eV, is highest (0.67) at −1.05 eV. It stays above half of that from −1.23 to −0.12 eV. Within 1.5 eV of the Fermi level it is lowest (0.000) at +1.10 eV.", "The remaining notes are on the crystal's structure and ground state.", "The magnetic order is undecided, since the lowest states are too close to rank with confidence.", "The electrons with a U may settle in several states, and this is the lowest that a search found in this cell.", "The ground state's Fermi level lies about 0.3 eV below a gap of about 1.6 eV, with 2 holes between them for every 26 atoms.", "The crystal comes out as a metal with its U, which suits insulators: a U favours moments, and an order of charges or orbitals that would open a gap can be missed."]}, "run_times": {"this_property": ["Our DFT code, r²SCAN+U single point with density of states (26 atoms, 147 k-points, 1,014-point k-mesh for the density of states, spin-polarised): 2.6 min on 16 vCPUs (AMD EPYC)."]}}